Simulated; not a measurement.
{"formula": "Ba5B4TeO14", "space_group": "P4/mnc", "property": "electric field gradients and quadrupole couplings", "method": {"name": "r²SCAN", "program": "dft", "known_error": "In our tests on 74 crystals, 83 quadrupole couplings of various elements lay typically 10% from the measured ones, and within 25% four times in five, though small ones can be far off."}, "notes": ["The gradients are for atoms at rest. Vzz is the tensor's principal value of largest size. A coupling is the size of eQVzz/h, for the isotope's tabulated quadrupole moment Q (Stone, IAEA, INDC(NDS)-0833, 2021). A site's number counts its element's sites in the structure's order.", "Spin–orbit coupling is left out, which can move the gradients at and beside Te. In our tests it moved some heavy elements' by next to nothing, and Bi's in Bi₂Se₃ by over half.", "The remaining notes are on the crystal's structure and ground state.", "The gap in r²SCAN is typically 20 to 30% too narrow, by our tests."], "caution": "Some of these results are doubtful; see the notes after them.", "values": {"sites": {"Ba1": {"Vzz_1e21_V_per_m2": 14.0, "asymmetry": 0.0, "isotope": "137Ba", "quadrupole_coupling_size_MHz": 79.9, "highest_NQR_line_MHz": 39.9}, "Ba2": {"Vzz_1e21_V_per_m2": -10.7, "asymmetry": 0.98, "isotope": "137Ba", "quadrupole_coupling_size_MHz": 60.8, "highest_NQR_line_MHz": 34.9}, "B": {"Vzz_1e21_V_per_m2": 2.63, "asymmetry": 0.56, "Vzz_axis": "at right angles to c", "isotope": "11B", "quadrupole_coupling_size_MHz": 2.58, "highest_NQR_line_MHz": 1.35}, "Te": {"Vzz_1e21_V_per_m2": -26.4, "asymmetry": 0.0}, "O1": {"Vzz_1e21_V_per_m2": 14.7, "asymmetry": 0.0, "isotope": "17O", "quadrupole_coupling_size_MHz": 9.1, "highest_NQR_line_MHz": 2.73}, "O2": {"Vzz_1e21_V_per_m2": -11.0, "asymmetry": 0.97, "isotope": "17O", "quadrupole_coupling_size_MHz": 6.84, "highest_NQR_line_MHz": 1.82}, "O3": {"Vzz_1e21_V_per_m2": -5.28, "asymmetry": 0.62, "isotope": "17O", "quadrupole_coupling_size_MHz": 3.27, "highest_NQR_line_MHz": 0.921}}}, "structure": {"cell": {"a": 7.951, "c": 10.875}, "sites": [["Ba", "2a", 0, 0, 0], ["Ba", "8g", 0.1645, 0.6645, 0.25], ["B", "8h", 0.1494, 0.3721, 0], ["Te", "2b", 0, 0, 0.5], ["O", "4e", 0, 0, 0.3263], ["O", "8h", 0.2525, 0.5219, 0], ["O", "16i", 0.103, 0.3069, 0.1098]], "relaxed_in": "r²SCAN", "starting_structure": "a guess, made by putting other elements into another crystal's structure, and relaxing or resizing it with learned potentials"}, "ground_state": {"method": "r²SCAN", "program": "dft", "energy_above_hull_meV_per_atom": 0, "magnetic_order": "none"}, "notes_on_the_results": {"notes": ["By Löwdin's projections, B's p orbital along the axis of Vzz holds 0.53 electrons, and the two across it 0.65 each on average. These counts move charge from anions to cations, so they compare only between sites with like neighbours, and to about 0.03 electron. In our tests an imbalance of under 0.2 electron followed the gradient poorly.", "Where the asymmetry is near 1, Vzz's sign and axis say little."]}, "run_times": {"this_property": ["r²SCAN single point with electric field gradients (48 atoms, 64 k-points): 14 s on 16 vCPUs (AMD EPYC).", "r²SCAN single point (48 atoms, 64 k-points): 22 s on 16 vCPUs (AMD EPYC).", "Together these used 9.6 vCPU-minutes."]}}